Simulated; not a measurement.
{"formula": "ScPd6Al", "space_group": "P4/mmm", "property": "Bader charges", "method": {"name": "r²SCAN, with Bader's analysis of the density", "program": "our DFT code", "known_error": "In our tests on over 100 crystals, our DFT code's and VASP's mean charges of an element differed by 0.01 e in the median, and by about 0.3 e at most, in perchlorates, where our DFT code's match a calculation with all the electrons."}, "notes": ["Sites are numbered by element in the order of the structure's list, and are given only where an element's atoms differ by 0.05 e or more.", "A Bader charge is not an oxidation state: in a salt it's usually smaller, and in an alloy it also counts how the atoms share the space.", "Our own script averages the atoms' charges, and gives any maximum of the density on a bond between two like atoms of a non-metal or metalloid to those atoms.", "Electrons between the atoms, as in an electride, count as an atom's unless the density has a maximum there."], "values": {"mean_charges_e": {"Sc": 1.66, "Pd": -0.56, "Al": 1.69}, "charges_of_unlike_sites_e": {"Pd1": -0.56, "Pd2": -0.5, "Pd3": -0.57}, "mean_basin_volumes_Å3": {"Sc": 9.8, "Pd": 17.2, "Al": 7.5}}, "structure": {"cell": {"a": 3.935, "c": 7.798}, "sites": [["Sc", "1a", 0, 0, 0], ["Pd", "1c", 0.5, 0.5, 0], ["Pd", "1d", 0.5, 0.5, 0.5], ["Pd", "4i", 0, 0.5, 0.2591], ["Al", "1b", 0, 0, 0.5]], "relaxed_in": "r²SCAN", "starting_structure": "a calculated one from the Alexandria database"}, "ground_state": {"method": "r²SCAN", "program": "our DFT code", "energy_above_hull_meV_per_atom": 21, "magnetic_order": "none"}, "run_times": {"this_property": ["Our DFT code, r²SCAN single point with Bader charges (8 atoms, 810 k-points): 24 s on 4 vCPUs (AMD EPYC)."]}}